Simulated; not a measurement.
{"material": "amorphous Ge₃₉Te₃₃Se₂₈", "family": "selector and phase-change alloys", "design": {"base": "Ge", "second": "Te", "second_percent": 33, "third": "Se", "third_percent": 28, "fourth": null, "fourth_percent": 0}, "nominal_atomic_percent": {"Ge": 39.0, "Se": 28.0, "Te": 33.0}, "method": "One cell of this glass, which learned potentials quenched from the melt and DFT then relaxed. One cell's values scatter about the glass's. The melts were cooled under a load, which was chosen to bring six trial glasses near their measured densities. So fast a quench leaves more disorder than a real glass has, and the composition may really crystallise or unmix. VASP then calculated the cells in r²SCAN+rVV10 at one k-point, without spin. A learned potential proposes how the ions follow a strain or a field, and directions in which it slides are pinned. That can leave one cell's modulus a fifth too high. The moduli are Voigt's averages, an upper bound. Neighbours are counted within 0.4 Å of the sum of their covalent radii but not across four-membered rings, and their means are over the atoms. The mean bond length averages each kind of bond's median. The formation energy is from the elements' crystals and molecules, with no correction. The electrons' responses are plain r²SCAN's. The spectrum is of independent electrons on a finer mesh, with the empty bands raised by HSE06's shift. Tauc's line is fitted where α is 100,000 to 400,000 per cm. The index is at 1550 nm, from that spectrum alone. The index leaves out the defects' absorption, below the Tauc gap or under 0.25 eV in r²SCAN. A nearly gapless cell's index can be a fifth from the others'.", "check_against_measurements": {"summary": "Against measurements on chalcogenide films and glasses, this method's mean error, and its root-mean-square error in a change, were: density 3% low and 4% (32 cases, and 1 with no value); Young's modulus 14% low and 20% (32 cases); index 7% high and 11% (18 cases); dielectric constant κ 4% high and 24% (8 cases, and 2 with no value); Tauc gap 22% low and 29% (27 cases). Over amorphous materials of all sorts, they were 1% high and 2% for 50 bond lengths, and 1% high and 13% for 53 coordination numbers. Between like materials the Tauc gap did no better than predicting no change. There were too few cases to judge dielectric constant κ. No formation energy or thermal conductivity was compared.", "properties": {"density": {"bar": "met", "least_change_taken_as_resolved": "10%"}, "Young's modulus": {"bar": "missed, with an error in a change of 20%, against a bar of 13% and 44% for predicting no change", "least_change_taken_as_resolved": "22%"}, "refractive index": {"bar": "missed, with an error in a change of 11%, against a bar of 3.5% and 22% for predicting no change", "least_change_taken_as_resolved": "13%"}, "mean bond length": {"bar": "missed, with an error in a change of 2.7% among films, against a bar of 2% and 22% for predicting no change", "least_change_taken_as_resolved": "4%"}, "mean coordination number": {"bar": "missed, with an error in a change of 13% (15% among films), against a bar of 10% and 69% for predicting no change", "least_change_taken_as_resolved": "17%"}}, "failed": {"Tauc gap, between like materials": "an error in a change of 29%, against a bar of 9% and 24% for predicting no change"}}, "atoms_in_the_cell": {"Ge": 39, "Se": 28, "Te": 33}, "density_g_per_cm3": 5.066, "youngs_modulus_gpa": 23.616, "mean_coordination": 2.78, "mean_bond_length_angstrom": 2.54, "formation_energy_ev_per_atom": -0.061, "static_dielectric_constant": 18.232, "refractive_index": 3.745, "tauc_gap_ev": 0.647, "bulk_modulus_gpa": 18.092, "shear_modulus_gpa": 9.208, "electronic_dielectric_constant": 11.953, "hse06_gap_between_levels_at_gamma_ev": 0.896, "failures": [], "structure_from_the_learned_potential": {"cubic_cell_side_angstrom": 14.415, "positions_angstrom": {"Ge": [[3.639, 9.32, 6.031], [14.071, 0.245, 8.833], [5.388, 11.17, 13.736], [11.681, 10.553, 5.664], [7.57, 11.66, 2.616], [13.196, 4.287, 4.326], [9.757, 13.002, 5.561], [3.366, 6.34, 7.726], [1.775, 2.323, 0.996], [6.049, 3.666, 8.007], [12.502, 13.682, 12.341], [9.103, 1.784, 11.696], [7.077, 7.142, 6.528], [9.917, 3.99, 1.358], [6.932, 4.648, 13.876], [9.369, 7.586, 9.218], [10.491, 1.682, 9.617], [12.512, 9.459, 11.277], [10.005, 5.817, 4.295], [9.051, 9.667, 12.304], [13.245, 0.499, 2.03], [3.32, 2.301, 4.394], [1.52, 10.786, 13.657], [4.652, 7.858, 14.358], [10.457, 12.917, 0.885], [2.33, 0.059, 1.827], [2.498, 0.822, 11.033], [6.74, 4.873, 2.82], [5.875, 9.962, 3.383], [12.906, 6.828, 13.042], [12.589, 3.609, 12.08], [6.088, 13.79, 9.037], [13.118, 7.667, 5.664], [6.046, 8.378, 10.488], [9.428, 0.632, 1.889], [0.716, 4.512, 11.966], [2.02, 1.376, 6.359], [8.59, 14.341, 7.29], [2.525, 9.529, 2.404]], "Se": [[12.879, 12.973, 0.679], [4.116, 11.222, 2.046], [4.879, 5.518, 9.296], [12.08, 12.831, 5.082], [0.084, 1.268, 10.92], [6.257, 14.387, 6.729], [12.1, 8.965, 3.924], [8.377, 13.099, 9.288], [7.343, 8.864, 8.224], [11.418, 1.242, 3.303], [8.397, 5.977, 0.816], [9.354, 10.763, 6.171], [11.83, 3.607, 9.748], [8.175, 7.398, 11.425], [6.689, 10.812, 11.301], [0.594, 14.113, 3.409], [13.83, 2.487, 0.851], [8.264, 13.742, 3.811], [8.852, 3.772, 3.764], [4.184, 0.311, 3.317], [11.12, 5.302, 13.022], [9.427, 2.139, 7.542], [4.99, 5.882, 13.097], [8.011, 5.14, 7.284], [2.431, 3.823, 2.759], [3.433, 7.363, 1.947], [0.489, 9.935, 1.203], [1.714, 9.703, 4.638]], "Te": [[2.615, 8.753, 8.371], [14.359, 11.334, 11.557], [0.663, 6.279, 4.689], [9.881, 10.632, 2.043], [10.018, 12.54, 12.775], [5.782, 1.568, 10.427], [2.955, 2.479, 8.564], [6.268, 2.781, 1.079], [13.59, 7.225, 10.515], [11.635, 5.539, 6.376], [11.816, 5.769, 2.372], [11.604, 9.057, 13.715], [8.32, 7.804, 4.315], [1.469, 4.625, 7.178], [13.301, 9.554, 7.453], [11.159, 1.654, 13.291], [6.887, 9.12, 0.329], [8.106, 4.173, 11.555], [2.733, 13.318, 6.19], [4.601, 11.869, 10.018], [2.726, 2.906, 13.007], [2.479, 13.269, 13.887], [10.401, 10.16, 9.894], [0.586, 5.934, 14.234], [5.435, 11.104, 5.845], [3.178, 9.087, 12.529], [4.618, 6.897, 5.419], [7.198, 0.157, 12.369], [5.445, 3.47, 5.259], [6.727, 13.211, 0.725], [11.686, 13.715, 9.36], [13.843, 1.62, 6.621], [1.473, 12.717, 8.591]]}}, "structure_relaxed_by_dft": {"cubic_cell_side_angstrom": 14.476, "positions_angstrom": {"Ge": [[3.717, 9.433, 6.077], [14.205, 0.17, 8.735], [5.604, 11.179, 13.56], [11.663, 10.634, 5.735], [7.616, 11.641, 2.658], [13.341, 4.35, 4.221], [9.721, 13.113, 5.651], [3.422, 6.382, 7.681], [1.652, 2.228, 1.084], [5.891, 3.547, 7.943], [12.531, 13.784, 12.338], [9.021, 1.795, 11.685], [7.173, 7.162, 6.599], [9.985, 4.037, 1.307], [7.002, 4.707, 13.86], [9.464, 7.637, 9.325], [10.502, 1.728, 9.654], [12.616, 9.424, 11.413], [10.084, 5.864, 4.327], [9.063, 9.741, 12.5], [13.187, 0.473, 2.137], [3.256, 2.341, 4.41], [1.541, 10.712, 13.737], [4.688, 7.87, 14.417], [10.464, 12.921, 0.866], [2.216, 14.473, 1.964], [2.302, 0.404, 11.548], [6.87, 5.052, 2.742], [5.923, 9.949, 3.459], [13.076, 6.761, 13.156], [12.631, 3.533, 12.173], [5.975, 13.886, 9.019], [13.225, 7.76, 5.592], [6.195, 8.503, 10.649], [9.385, 0.537, 1.871], [0.72, 4.377, 12.031], [1.912, 1.45, 6.326], [8.555, 0.056, 7.302], [2.606, 9.534, 2.437]], "Se": [[12.886, 13.028, 0.772], [4.21, 11.181, 2.011], [4.898, 5.526, 9.262], [12.06, 12.938, 5.225], [0.155, 1.341, 10.831], [6.231, 0.192, 6.747], [12.143, 9.103, 3.942], [8.295, 13.378, 9.353], [7.401, 8.898, 8.289], [11.326, 1.267, 3.323], [8.463, 6.053, 0.779], [9.331, 10.858, 6.254], [11.892, 3.615, 9.833], [8.292, 7.422, 11.53], [7.073, 10.822, 11.355], [0.476, 14.194, 3.565], [13.774, 2.452, 0.928], [8.236, 13.746, 3.826], [8.903, 3.852, 3.766], [4.146, 0.36, 3.324], [11.219, 5.302, 13.121], [9.601, 2.187, 7.488], [5.03, 5.905, 13.112], [7.984, 5.097, 7.256], [2.358, 3.812, 2.733], [3.448, 7.335, 1.93], [0.542, 9.883, 1.248], [1.78, 9.744, 4.671]], "Te": [[2.627, 8.782, 8.371], [0.026, 11.301, 11.621], [0.684, 6.436, 4.504], [9.909, 10.624, 2.009], [10.068, 12.604, 12.784], [5.357, 1.473, 10.548], [2.928, 2.632, 8.438], [6.44, 2.859, 1.065], [13.649, 7.168, 10.603], [11.804, 5.56, 6.325], [11.807, 5.88, 2.34], [11.986, 8.992, 13.924], [8.453, 7.893, 4.392], [1.498, 4.701, 7.065], [13.326, 9.568, 7.473], [11.1, 1.614, 13.303], [6.933, 9.128, 0.306], [8.071, 4.19, 11.508], [2.729, 13.46, 6.226], [4.584, 11.778, 9.649], [2.65, 2.742, 13.188], [2.499, 13.223, 14.078], [10.474, 10.182, 10.076], [0.699, 5.831, 14.287], [5.467, 11.265, 5.802], [3.238, 9.073, 12.555], [4.737, 7.054, 5.413], [7.018, 0.264, 12.425], [5.337, 3.663, 5.198], [6.793, 13.145, 0.703], [11.732, 13.86, 9.489], [13.805, 1.82, 6.633], [2.011, 12.887, 8.859]]}}, "run_times": ["melt and quench on a learned NEP in LAMMPS, and an anneal on PET-MAD-S 1.6, 6 runs (100 atoms): 1,292 to 1,329 s each on 4 vCPUs (AMD EPYC).", "r²SCAN+rVV10 relaxation in VASP, 6 runs (100 atoms): 443 to 933 s each on 16 vCPUs (AMD EPYC, Intel Xeon).", "r²SCAN response to a field in VASP, 4 runs (100 atoms): 1,402 to 2,676 s each on 16 vCPUs (AMD EPYC, Intel Xeon).", "r²SCAN+rVV10 force constants in VASP, 4 runs (100 atoms): 388 to 772 s each on 16 vCPUs (AMD EPYC, Intel Xeon).", "r²SCAN+rVV10 elastic constants in VASP, 6 runs (100 atoms): 545 to 887 s each on 16 vCPUs (AMD EPYC, Intel Xeon).", "HSE06 levels in VASP, 4 runs (100 atoms): 149 to 230 s each on 16 vCPUs (AMD EPYC, Intel Xeon).", "r²SCAN optical spectrum in VASP, 4 runs (100 atoms): 334 to 633 s each on 16 vCPUs (AMD EPYC, Intel Xeon)."]}